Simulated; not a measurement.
{"series": "Ions by the loss of X from Zn(NCMe)X2, in the gas", "what_changes": "the ligand X", "about": "These values are gathered from the members' own records, and the series may have further members that aren't given here. A pair of members is compared in the methods that have both. The methods disagree on it if two put it in opposite orders, each by more than any stated margin, and it's otherwise too close to tell if one is within that margin. Signs are counted likewise. A percentage is null where the mean size is within the margin. Agreement between methods doesn't show that they're right.", "quantities": [{"quantity": "the threshold at 0 K of dissociative attachment, with the electron on what is lost, in eV", "methods_and_checks": ["A threshold is the least energy that an electron has to bring for the parts at rest, with no barrier or resonance calculated, and a negative one means that the step gives out energy. Single points in PySCF, in a triple-zeta basis with diffuse functions (quadruple zeta for CCSD(T)), on ωB97X-D3(BJ) structures, with a shared spin–orbit shift and, unless the value is vertical, zero-point energy. A member may never have been made. Each ion has the lowest form that any start reached. Other isomers weren't searched for, and may lie lower. Thresholds of attachment aren't checked against measurements."], "members": [{"member": "e⁻ + ZnMe2(NCMe) → ZnMe(NCMe) + CH3⁻ (X = Me)", "ωB97M-V": 3.12, "PBE0-D3(BJ)": 2.99, "r²SCAN-D4": 2.89, "B2GP-PLYP-D3(BJ)": 3.14, "CCSD(T)": 3.15}, {"member": "e⁻ + ZnEt2(NCMe) → ZnEt(NCMe) + C2H5⁻ (X = Et)", "ωB97M-V": 3.17, "PBE0-D3(BJ)": 3.03, "r²SCAN-D4": 2.93, "B2GP-PLYP-D3(BJ)": 3.21}, {"member": "e⁻ + ZnCl2(NCMe) → ZnCl(NCMe) + Cl⁻ (X = Cl)", "ωB97M-V": 1.02, "PBE0-D3(BJ)": 1.0, "r²SCAN-D4": 0.98, "B2GP-PLYP-D3(BJ)": 1.05, "CCSD(T)": 1.16}], "agreement": {"margin": 0.05, "all methods": {"on_each_member's_sign": {"agree": 3, "disagree": 0}, "on_each_pair's_order": {"agree": 2, "disagree": 0, "too_close_to_tell": 1}}, "PBE0-D3(BJ) against ωB97M-V": {"on_each_member's_sign": {"agree": 3, "disagree": 0}, "on_each_pair's_order": {"agree": 2, "disagree": 0, "too_close_to_tell": 1}, "mean_difference": -0.0967, "mean_absolute_difference_as_percent_of_the_mean_size": 4.0, "mean_absolute_difference_in_changes_between_members_as_percent_of_their_mean_size": 5.6}, "r²SCAN-D4 against ωB97M-V": {"on_each_member's_sign": {"agree": 3, "disagree": 0}, "on_each_pair's_order": {"agree": 2, "disagree": 0, "too_close_to_tell": 1}, "mean_difference": -0.17, "mean_absolute_difference_as_percent_of_the_mean_size": 7.0, "mean_absolute_difference_in_changes_between_members_as_percent_of_their_mean_size": 9.3}, "B2GP-PLYP-D3(BJ) against ωB97M-V": {"on_each_member's_sign": {"agree": 3, "disagree": 0}, "on_each_pair's_order": {"agree": 2, "disagree": 0, "too_close_to_tell": 1}, "mean_difference": 0.03, "mean_absolute_difference_as_percent_of_the_mean_size": 1.2, "mean_absolute_difference_in_changes_between_members_as_percent_of_their_mean_size": 0.9}, "CCSD(T) against ωB97M-V": {"on_each_member's_sign": {"agree": 2, "disagree": 0}, "on_each_pair's_order": {"agree": 1, "disagree": 0}, "mean_difference": 0.085, "mean_absolute_difference_as_percent_of_the_mean_size": 4.1, "mean_absolute_difference_in_changes_between_members_as_percent_of_their_mean_size": 5.2}}}, {"quantity": "the threshold at 0 K of dissociative ionisation, in eV", "methods_and_checks": ["A threshold is the least energy that an electron has to bring for the parts at rest, with no barrier or resonance calculated, and a negative one means that the step gives out energy. Single points in PySCF, in a triple-zeta basis with diffuse functions (quadruple zeta for CCSD(T)), on ωB97X-D3(BJ) structures, with a shared spin–orbit shift and, unless the value is vertical, zero-point energy. A member may never have been made. Each ion has the lowest form that any start reached. Other isomers weren't searched for, and may lie lower. The check that follows covers only the members that are marked as within it. On 16 measured thresholds of dissociative ionisation (of halomethanes, three hydrides and three carbonyls), ωB97M-V is off by a mean of 0.25 eV (2.1%), which passes the limit of 3% that was set beforehand, as do its trends."], "members": [{"member": "e⁻ + ZnMe2(NCMe) → ZnMe(NCMe)⁺ + CH3 + 2 e⁻ (X = Me)", "ωB97M-V": 7.94, "PBE0-D3(BJ)": 7.82, "r²SCAN-D4": 7.76, "B2GP-PLYP-D3(BJ)": 7.83, "CCSD(T)": 7.97}, {"member": "e⁻ + ZnEt2(NCMe) → ZnEt(NCMe)⁺ + C2H5 + 2 e⁻ (X = Et)", "ωB97M-V": 7.62, "PBE0-D3(BJ)": 7.48, "r²SCAN-D4": 7.41, "B2GP-PLYP-D3(BJ)": 7.54}, {"member": "e⁻ + ZnCl2(NCMe) → ZnCl(NCMe)⁺ + Cl + 2 e⁻ (X = Cl)", "ωB97M-V": 10.38, "PBE0-D3(BJ)": 10.33, "r²SCAN-D4": 10.42, "B2GP-PLYP-D3(BJ)": 10.33, "CCSD(T)": 10.39}], "agreement": {"margin": 0.05, "all methods": {"on_each_member's_sign": {"agree": 3, "disagree": 0}, "on_each_pair's_order": {"agree": 3, "disagree": 0}}, "PBE0-D3(BJ) against ωB97M-V": {"on_each_member's_sign": {"agree": 3, "disagree": 0}, "on_each_pair's_order": {"agree": 3, "disagree": 0}, "mean_difference": -0.103, "mean_absolute_difference_as_percent_of_the_mean_size": 1.2, "mean_absolute_difference_in_changes_between_members_as_percent_of_their_mean_size": 3.3}, "r²SCAN-D4 against ωB97M-V": {"on_each_member's_sign": {"agree": 3, "disagree": 0}, "on_each_pair's_order": {"agree": 3, "disagree": 0}, "mean_difference": -0.117, "mean_absolute_difference_as_percent_of_the_mean_size": 1.7, "mean_absolute_difference_in_changes_between_members_as_percent_of_their_mean_size": 9.1}, "B2GP-PLYP-D3(BJ) against ωB97M-V": {"on_each_member's_sign": {"agree": 3, "disagree": 0}, "on_each_pair's_order": {"agree": 3, "disagree": 0}, "mean_difference": -0.08, "mean_absolute_difference_as_percent_of_the_mean_size": 0.9, "mean_absolute_difference_in_changes_between_members_as_percent_of_their_mean_size": 2.2}, "CCSD(T) against ωB97M-V": {"on_each_member's_sign": {"agree": 2, "disagree": 0}, "on_each_pair's_order": {"agree": 1, "disagree": 0}, "mean_difference": 0.02, "mean_absolute_difference_as_percent_of_the_mean_size": 0.2, "mean_absolute_difference_in_changes_between_members_as_percent_of_their_mean_size": 0.8}}}, {"quantity": "the threshold at 0 K of dissociative attachment, with the electron on what remains, in eV", "methods_and_checks": ["A threshold is the least energy that an electron has to bring for the parts at rest, with no barrier or resonance calculated, and a negative one means that the step gives out energy. Single points in PySCF, in a triple-zeta basis with diffuse functions (quadruple zeta for CCSD(T)), on ωB97X-D3(BJ) structures, with a shared spin–orbit shift and, unless the value is vertical, zero-point energy. A member may never have been made. Each ion has the lowest form that any start reached. Other isomers weren't searched for, and may lie lower. Thresholds of attachment aren't checked against measurements."], "members": [{"member": "e⁻ + ZnMe2(NCMe) → ZnMe(NCMe)⁻ (as loosely held pieces) + CH3 (X = Me)", "note": "ZnMe(NCMe)⁻ has 1 stretched or broken Zn–N bond (6.04 Å). Without the long bond, its pieces are CH3Zn (Hirshfeld charge -0.88) and C2H3N (Hirshfeld charge -0.12). So this value isn't comparable with an intact ion's.", "ωB97M-V": 2.1, "PBE0-D3(BJ)": 2.0, "r²SCAN-D4": 1.94, "B2GP-PLYP-D3(BJ)": 2.05, "CCSD(T)": 2.13}, {"member": "e⁻ + ZnEt2(NCMe) → ZnEt(NCMe)⁻ (as loosely held pieces) + C2H5 (X = Et)", "note": "ZnEt(NCMe)⁻ has 1 stretched or broken Zn–N bond (6.24 Å). Without the long bond, its pieces are C2H5Zn (Hirshfeld charge -0.78) and C2H3N (Hirshfeld charge -0.22). So this value isn't comparable with an intact ion's.", "ωB97M-V": 1.81, "PBE0-D3(BJ)": 1.7, "r²SCAN-D4": 1.65, "B2GP-PLYP-D3(BJ)": 1.82}, {"member": "e⁻ + ZnCl2(NCMe) → ZnCl(NCMe)⁻ (as loosely held pieces) + Cl (X = Cl)", "note": "ZnCl(NCMe)⁻ has 1 stretched or broken Zn–N bond (6.33 Å). Without the long bond, its pieces are ZnCl (Hirshfeld charge -0.86) and C2H3N (Hirshfeld charge -0.14). So this value isn't comparable with an intact ion's.", "ωB97M-V": 2.37, "PBE0-D3(BJ)": 2.37, "r²SCAN-D4": 2.46, "B2GP-PLYP-D3(BJ)": 2.37, "CCSD(T)": 2.47}], "agreement": {"margin": 0.05, "all methods": {"on_each_member's_sign": {"agree": 3, "disagree": 0}, "on_each_pair's_order": {"agree": 3, "disagree": 0}}, "PBE0-D3(BJ) against ωB97M-V": {"on_each_member's_sign": {"agree": 3, "disagree": 0}, "on_each_pair's_order": {"agree": 3, "disagree": 0}, "mean_difference": -0.07, "mean_absolute_difference_as_percent_of_the_mean_size": 3.3, "mean_absolute_difference_in_changes_between_members_as_percent_of_their_mean_size": 19.6}, "r²SCAN-D4 against ωB97M-V": {"on_each_member's_sign": {"agree": 3, "disagree": 0}, "on_each_pair's_order": {"agree": 3, "disagree": 0}, "mean_difference": -0.0767, "mean_absolute_difference_as_percent_of_the_mean_size": 6.5, "mean_absolute_difference_in_changes_between_members_as_percent_of_their_mean_size": 44.6}, "B2GP-PLYP-D3(BJ) against ωB97M-V": {"on_each_member's_sign": {"agree": 3, "disagree": 0}, "on_each_pair's_order": {"agree": 3, "disagree": 0}, "mean_difference": -0.0133, "mean_absolute_difference_as_percent_of_the_mean_size": 1.0, "mean_absolute_difference_in_changes_between_members_as_percent_of_their_mean_size": 10.7}, "CCSD(T) against ωB97M-V": {"on_each_member's_sign": {"agree": 2, "disagree": 0}, "on_each_pair's_order": {"agree": 1, "disagree": 0}, "mean_difference": 0.065, "mean_absolute_difference_as_percent_of_the_mean_size": 2.9, "mean_absolute_difference_in_changes_between_members_as_percent_of_their_mean_size": 25.9}}}]}